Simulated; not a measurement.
{"formula": "MnSbF4", "space_group": "I4_1/amd", "property": "electronic permittivity and Born charges", "method": {"name": "HSE06 perturbation theory, with the ions held, on the structure from r²SCAN+U (U = 1.7 eV on Mn), in its magnetic order", "program": "dft", "known_error": "In our tests of HSE06 on 15 magnetic insulators, beside four in which it gave no value or didn't finish, the electronic permittivity was typically 6% from the measured one, and no crystal's mean error was much over 10%, except in two compounds of Eu, whose values were 20 and 51% too high."}, "notes": ["The indices and the reflectance, at normal incidence, hold well below the gap and above the vibrations, and the polarisability is by Clausius and Mossotti's relation. A single permittivity is a mean over directions, and the single index and the reflectance follow from the mean electronic permittivity. The principal indices are listed lowest first, and the birefringence is their spread.", "Tensors have x along a and y in the plane of a and b, and a Born tensor is that of the atom at its site's listed position, with a row for each direction of the field.", "The structure's stability wasn't tested in HSE06.", "The values leave out spin–orbit coupling.", "The remaining notes are on the crystal's structure and ground state.", "In our tests on five chlorides and bromides, the gap in r²SCAN with a U was up to 1.5 eV too narrow. We have tested no fluoride, whose gap may be several eV too narrow.", "r²SCAN+U can choose the wrong magnetic order, or give one to a crystal that really has none."], "caution": "Some of these results are doubtful; see the notes after them.", "structure": {"origin_choice": 2, "cell": {"a": 8.003, "c": 5.961}, "sites": [["Mn", "4a", 0, 0.75, 0.125], ["Sb", "4b", 0, 0.25, 0.375], ["F", "16h", 0, 0.0136, 0.7375]], "relaxed_in": "r²SCAN+U (U = 1.7 eV on Mn)", "starting_structure": "a calculated one from the Alexandria database"}, "values": {"electronic_permittivity": 4.33, "refractive_index": 2.08, "principal_refractive_indices": [2.037, 2.037, 2.167], "birefringence": 0.13, "reflectance_below_the_gap": 0.123, "electronic_polarisability_Å3_per_formula_unit": 12.0, "electronic_permittivity_tensor": [[4.15, 0, 0], [0, 4.15, 0], [0, 0, 4.69]], "born_charges_e": [{"site": "Mn", "mean": 2.7, "tensor": [[2.57, 0, 0], [0, 2.57, 0], [0, 0, 2.98]]}, {"site": "Sb", "mean": 3.24, "tensor": [[4.3, 0, 0], [0, 4.3, 0], [0, 0, 1.13]]}, {"site": "F", "mean": -1.49, "tensor": [[-0.47, 0, 0], [0, -2.96, -0.47], [0, -0.14, -1.03]]}]}, "ground_state": {"method": "r²SCAN+U", "program": "dft", "energy_above_hull_meV_per_atom": 373, "magnetic_order": "antiferromagnetic"}, "notes_on_the_results": {"notes": ["Where the gap without exact exchange is narrow or closed, as it is here, HSE06's electronic permittivity can be far off."]}, "run_times": {"this_property": ["HSE06 single point (12 atoms, 45 k-points, spin-polarised): 26 s on 16 vCPUs (Intel Xeon).", "HSE06 DFPT permittivity and Born charges with their ground state (12 atoms, 45 k-points, further k-points of its own for the field's response, spin-polarised): 18 min on 32 vCPUs (Intel Xeon).", "Together these used 9.6 vCPU-hours."]}}